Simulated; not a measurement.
{"formula": "NaC6O2Br4", "space_group": "P2_1/c", "property": "a calculation that gave no result", "of": {"calculation": "the dielectric response"}, "method": {"name": "the dielectric response, for the crystal as relaxed in r²SCAN+rVV10", "program": "dft"}, "notes": ["Perturbation theory here doesn't take r²SCAN+rVV10 with spin. So this calculation moves atoms for the vibrations and the Born charges, and takes the electronic permittivity from HSE06, or failing that from PBEsol. It also repeats the whole in PBEsol, for comparison.", "The remaining notes are on the crystal's structure and ground state.", "r²SCAN+rVV10 can choose the wrong magnetic order, or give one to a crystal that really has none."], "caution": "The crystal's structure or ground state is in some doubt; see the notes after the results.", "structure": {"cell": {"a": 8.131, "b": 3.673, "c": 16.388, "beta": 111.8}, "sites": [["Na", "2a", 0, 0, 0], ["C", "4e", 0.3118, 0.0057, 0.4835], ["C", "4e", 0.3796, 0.6337, 0.9194], ["C", "4e", 0.4429, 0.1415, 0.5646], ["O", "4e", 0.1492, 0.0063, 0.4699], ["Br", "4e", 0.2072, 0.706, 0.3131], ["Br", "4e", 0.3537, 0.183, 0.1479]], "relaxed_in": "r²SCAN+rVV10", "starting_structure": "a measured one from the Crystallography Open Database"}, "ground_state": {"method": "r²SCAN+rVV10", "program": "dft", "energy_above_hull_meV_per_atom": 324, "magnetic_order": "antiferromagnetic"}, "notes_on_the_results": {"notes": ["It was stopped before it finished.", "The remaining notes are on the crystal's structure and ground state.", "Where a spin is spread over several atoms, as here, the gap in r²SCAN+rVV10 was typically about half of HSE06's in our tests."]}, "run_times": {"this_calculation": ["r²SCAN+rVV10 finite-difference Γ-point phonons with their ground state, unfinished (52 atoms, 50 k-points, spin-polarised): 20 h on 16 vCPUs (Intel Xeon)."]}}